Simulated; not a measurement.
{"formula": "Sc3RuCu2", "space_group": "Cmmm", "property": "relaxed structure and formation energy", "method": {"name": "r²SCAN", "program": "dft", "known_error": "On alloys and other crystals with few anions or none in our tests, it missed measured formation enthalpies by 0.05 eV per atom and volumes by 1.5% on average. Its competing phases and elements may have used any of our builds. Put on one zero, their energies agreed within 0.13 meV per atom in nine of ten, but about one magnetic run in fifty ended in another state."}, "notes": ["A learned potential took the relaxation's first steps, and DFT finished it. No distortion of lower symmetry was looked for, except any that an order of spins or orbitals brings, so the crystal may be unstable against one.", "The hull is built from a list of measured and predicted phases of these elements, in the same method. Most of those were relaxed by a learned potential and then loosely by DFT, which in a few left the potential's cell as it was.", "In our tests the cohesive energies of 22 transition metals missed by 0.4 eV per atom on average, and a compound carries its elements' errors in proportion.", "The states at the Fermi level are averaged over about 0.1 eV.", "A label such as Sc1 counts that element's sites, in the structure's order.", "The formation energy is relative to hcp Sc (ferromagnetic in r²SCAN, unlike the real metal; the moments lower that metal by about 40 meV per Sc atom), hcp Ru and fcc Cu."], "caution": "Some of these results are doubtful; see the notes after them.", "structure": {"cell": {"a": 4.559, "b": 13.65, "c": 6.463}, "sites": [["Sc", "4k", 0, 0, 0.245], ["Sc", "8n", 0, 0.3311, 0.243], ["Ru", "4i", 0, 0.1651, 0], ["Cu", "2b", 0.5, 0, 0], ["Cu", "2c", 0.5, 0, 0.5], ["Cu", "4j", 0, 0.166, 0.5]], "relaxed_in": "r²SCAN", "before_relaxation": {"source": "a calculated one from the Alexandria database", "space_group": "Cmmm", "cell": {"a": 4.595, "b": 13.744, "c": 6.496}, "sites": [["Sc", "4k", 0, 0, 0.2444], ["Sc", "8n", 0, 0.331, 0.2425], ["Ru", "4i", 0, 0.1651, 0], ["Cu", "2b", 0.5, 0, 0], ["Cu", "2c", 0.5, 0, 0.5], ["Cu", "4j", 0, 0.1659, 0.5]]}}, "values": {"formation_energy_eV_per_atom": -0.405, "energy_above_hull_meV_per_atom": 12, "cohesive_energy_eV_per_atom": 4.77, "band_gap_eV": 0.0, "states_at_fermi_level_per_eV_per_atom": 0.65, "unenhanced_sommerfeld_coefficient_mJ_per_K2_per_mol_of_atoms": 1.54, "density_g_per_cm3": 6.0, "volume_Å3_per_atom": 16.76, "magnetic_order": "none", "dimensions_of_bonding": 3, "is_polar": false, "nearest_neighbours_Å": {"Sc–Ru": 2.75, "Sc–Cu": 2.78}, "neighbours": {"Sc1": "2 Ru at 2.75 Å, 6 Cu (2 at 2.78, 2 at 2.80 and 2 at 2.81 Å) and 6 Sc (1 at 3.17, 4 at 3.24 and 1 at 3.30 Å)", "Sc2": "3 Ru (1 at 2.76 and 2 at 2.77 Å), 5 Cu at 2.79 to 2.84 Å and 6 Sc at 3.14 to 3.32 Å", "Ru": "8 Sc (2 at 2.75, 2 at 2.76 and 4 at 2.77 Å), 4 Cu (2 at 3.21 and 2 at 3.23 Å) and 2 Ru at 3.25 Å", "Cu1": "8 Sc (4 at 2.78 and 4 at 2.79 Å), 4 Ru at 3.21 Å and 2 Cu at 3.23 Å", "Cu2": "8 Sc (4 at 2.81 and 4 at 2.84 Å) and 6 Cu (4 at 3.21 and 2 at 3.23 Å)", "Cu3": "8 Sc (4 at 2.80 and 4 at 2.82 Å), 4 Cu (2 at 3.21 and 2 at 3.23 Å) and 2 Ru at 3.23 Å"}, "lowest_mixture_of_other_formulas": [{"formula": "Sc4RuCu3", "space_group": "P4/mmm", "share_of_atoms": 0.667, "formation_energy_eV_per_atom": -0.379, "structure_is_from": "Alexandria"}, {"formula": "Sc2RuCu", "space_group": "P4/mmm", "share_of_atoms": 0.333, "formation_energy_eV_per_atom": -0.488, "structure_is_from": "OQMD"}], "energy_above_that_mixture_meV_per_atom": 10}, "notes_on_the_results": {"notes": ["The crystal lies 12 meV per atom above another structure of this formula, one from OQMD in space group P4/mmm. That structure has a formation energy of −0.417 eV per atom and 16.8 Å³ per atom, and is listed with 6 atoms in its primitive cell. On its own mesh of k-points, that structure's gap is zero in r²SCAN.", "No lower state came from starting with parallel or opposed spins."]}, "run_times": {"relaxation_and_ground_state": ["The learned potential PET-MAD, first guess at the structure, which DFT may not use (12 atoms): 17 s on 4 vCPUs (AMD EPYC).", "r²SCAN single point, 9 runs (12 atoms): from 18 s (160 k-points, light settings) to 51 s (432 k-points) on 4 vCPUs (Intel Xeon), summing to 5.4 min.", "r²SCAN single point, 3 runs (spin-polarised, light settings): from 11 s (12 atoms, 160 k-points) to 53 s (24 atoms, 80 k-points) on 16 vCPUs (Intel Xeon), summing to 89 s.", "r²SCAN relaxation, 2 runs (12 atoms, 5 steps): 12 s (192 k-points) and 26 s (432 k-points) on 16 vCPUs (Intel Xeon).", "r²SCAN single point with band energies (12 atoms, 216 k-points, bands at 214 k-points): 22 s on 16 vCPUs (Intel Xeon).", "Together these used 63 vCPU-minutes."]}}